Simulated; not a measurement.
{"formula": "Ba3FeSbO7", "space_group": "I4mm", "property": "electric field gradients and quadrupole couplings", "method": {"name": "r²SCAN+U (U = 2.5 eV on Fe)", "program": "dft", "known_error": "In our tests on 74 crystals, none a known magnet or with a U, 83 quadrupole couplings lay typically 10% from the measured ones, but small ones can be far off, and in four salts with nearly degenerate d orbitals Fe's Mössbauer splittings were mostly 1.6 to 3 times too large."}, "notes": ["The gradients are for atoms at rest. Vzz is the tensor's principal value of largest size. A coupling is the size of eQVzz/h, for the isotope's tabulated quadrupole moment Q (Stone, IAEA, INDC(NDS)-0833, 2021). A site's number counts its element's sites in the structure's order.", "Spin–orbit coupling is left out, which can move the gradients at and beside Sb. In our tests it moved some heavy elements' by next to nothing, and Bi's in Bi₂Se₃ by over half.", "The gradients are those of the magnetic state, whose order, uneven filling of the orbitals or slight distortion can give a site a gradient or an asymmetry that the structure's symmetry forbids. Where it makes a site's atoms differ, the largest is given. An NQR line leaves out the hyperfine field of that order, which would split it.", "The remaining notes are on the crystal's structure and ground state.", "In our tests on oxides, the gap in r²SCAN with a U missed measured ones by 0.5 eV on average, and was about as often too wide as too narrow.", "r²SCAN+U can choose the wrong magnetic order, or give one to a crystal that really has none."], "structure": {"cell": {"a": 4.035, "c": 22.275}, "sites": [["Ba", "2a", 0, 0, 0], ["Ba", "2a", 0, 0, 0.1688], ["Ba", "2a", 0, 0, 0.37], ["Fe", "2a", 0, 0, 0.574], ["Sb", "2a", 0, 0, 0.777], ["O", "2a", 0, 0, 0.486], ["O", "2a", 0, 0, 0.6914], ["O", "2a", 0, 0, 0.8661], ["O", "4b", 0, 0.5, 0.0839], ["O", "4b", 0, 0.5, 0.2811]], "relaxed_in": "r²SCAN+U (U = 2.5 eV on Fe)", "starting_structure": "a calculated one, made by putting other elements into a structure from the Materials Project or the Crystallography Open Database and relaxing it with the learned potential PET-OMat"}, "values": {"sites": {"Ba1": {"Vzz_1e21_V_per_m2": 5.69, "asymmetry": 0.0, "isotope": "137Ba", "quadrupole_coupling_size_MHz": 32.5, "highest_NQR_line_MHz": 16.2}, "Ba2": {"Vzz_1e21_V_per_m2": 4.11, "asymmetry": 0.0, "isotope": "137Ba", "quadrupole_coupling_size_MHz": 23.4, "highest_NQR_line_MHz": 11.7}, "Ba3": {"Vzz_1e21_V_per_m2": -8.31, "asymmetry": 0.0, "isotope": "137Ba", "quadrupole_coupling_size_MHz": 47.4, "highest_NQR_line_MHz": 23.7}, "Fe": {"Vzz_1e21_V_per_m2": 4.8, "asymmetry": 0.0}, "Sb": {"Vzz_1e21_V_per_m2": -22.1, "asymmetry": 0.0, "Vzz_axis": "along c (towards a neighbouring O)", "isotope": "121Sb", "quadrupole_coupling_size_MHz": 290, "highest_NQR_line_MHz": 87.1}, "O1": {"Vzz_1e21_V_per_m2": 2.38, "asymmetry": 0.0, "isotope": "17O", "quadrupole_coupling_size_MHz": 1.47, "highest_NQR_line_MHz": 0.442}, "O2": {"Vzz_1e21_V_per_m2": 12.2, "asymmetry": 0.0, "isotope": "17O", "quadrupole_coupling_size_MHz": 7.54, "highest_NQR_line_MHz": 2.26}, "O3": {"Vzz_1e21_V_per_m2": 10.3, "asymmetry": 0.0, "isotope": "17O", "quadrupole_coupling_size_MHz": 6.38, "highest_NQR_line_MHz": 1.91}, "O4": {"Vzz_1e21_V_per_m2": 5.87, "asymmetry": 0.42, "isotope": "17O", "quadrupole_coupling_size_MHz": 3.63, "highest_NQR_line_MHz": 1.06}, "O5": {"Vzz_1e21_V_per_m2": 12.4, "asymmetry": 0.08, "isotope": "17O", "quadrupole_coupling_size_MHz": 7.65, "highest_NQR_line_MHz": 2.29}}}, "ground_state": {"method": "r²SCAN+U", "program": "dft", "energy_above_hull_meV_per_atom": 2, "magnetic_order": "antiferromagnetic"}, "notes_on_the_results": {"notes": ["By Löwdin's projections, Sb's p orbital along the axis of Vzz holds 0.61 electrons, and the two across it 0.58 each on average. These counts move charge from anions to cations, so they compare only between sites with like neighbours, and to about 0.03 electron. In our tests an imbalance of under 0.2 electron followed the gradient poorly."]}, "run_times": {"this_property": ["r²SCAN+U single point with electric field gradients (24 atoms, 100 k-points, spin-polarised): 63 s on 16 vCPUs (AMD EPYC).", "r²SCAN+U single point (24 atoms, 100 k-points, spin-polarised): 79 s on 16 vCPUs (AMD EPYC).", "Together these used 38 vCPU-minutes."]}}